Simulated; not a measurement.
{"material": "amorphous C₆₅Si₁₇N₁₁H₇ at 2.891 g/cm³", "family": "covalent amorphous films", "design": {"base": "C", "second": "N", "second_percent": 11, "third": "Si", "third_percent": 17, "fourth": "H", "fourth_percent": 7, "packing": 96}, "nominal_atomic_percent": {"C": 65.0, "H": 7.0, "N": 11.0, "Si": 17.0}, "method": "One cell of this glass, which learned potentials quenched from the melt and DFT then relaxed. One cell's values scatter about the glass's. Springs hindered gas molecules from forming while it was hot, and where there is Si they also hinder any O from bonding to C or H. The density is an input. So fast a quench leaves far more dangling bonds than a real film has, and the composition may really crystallise or unmix. VASP then calculated the cells in r²SCAN+rVV10 at one k-point, without spin. A learned potential proposes how the ions follow a strain or a field, and directions in which it slides are pinned. That can leave one cell's modulus a fifth too high. The moduli are Voigt's averages, an upper bound. Neighbours are counted within 0.4 Å of the sum of their covalent radii but not across four-membered rings, and their means are over the atoms other than hydrogen. The mean bond length averages each kind of bond's median, and leaves out bonds to hydrogen. The formation energy is from the elements' crystals and molecules, with no correction. The electrons' responses are plain r²SCAN's. The spectrum is of independent electrons on a finer mesh, with the empty bands raised by HSE06's shift. The index is at 633 nm, from ε∞ in a finite field, with that spectrum's dispersion.", "check_against_measurements": {"summary": "Against measurements on deposited films, at their measured densities, this method's mean error, and its root-mean-square error in a change, were: Young's modulus 15% high and 31% (9 cases, and 4 with no value); index 31% high and 76% (10 cases, and 7 with no value); dielectric constant κ 4% low and 23% (13 cases, and 1 with no value). Over amorphous materials of all sorts, they were 1% high and 2% for 50 bond lengths, and 1% high and 13% for 53 coordination numbers. The index did no better than predicting no change. No formation energy or thermal conductivity was compared.", "properties": {"Young's modulus": {"bar": "missed, with an error in a change of 31%, against a bar of 22% and 143% for predicting no change", "least_change_taken_as_resolved": "37%"}, "dielectric constant κ": {"bar": "missed, with an error in a change of 23%, against a bar of 15% and 40% for predicting no change", "least_change_taken_as_resolved": "27%"}, "mean bond length": {"bar": "missed, with an error in a change of 2.7% among films, against a bar of 2% and 22% for predicting no change", "least_change_taken_as_resolved": "4%"}, "mean coordination number": {"bar": "missed, with an error in a change of 13% (15% among films), against a bar of 10% and 69% for predicting no change", "least_change_taken_as_resolved": "17%"}}, "failed": {"refractive index": "an error in a change of 76%, against a bar of 3.5% and 18% for predicting no change"}}, "caution": "Some of these results are doubtful; see the notes after them.", "atoms_in_the_cell": {"C": 70, "H": 8, "N": 12, "Si": 18}, "density_g_per_cm3": 2.891, "youngs_modulus_gpa": 359.924, "mean_coordination": 3.62, "mean_bond_length_angstrom": 1.653, "formation_energy_ev_per_atom": 0.192, "pressure_gpa": 2.702, "bulk_modulus_gpa": 219.491, "shear_modulus_gpa": 146.704, "failures": [], "structure_from_the_learned_potential": {"cubic_cell_side_angstrom": 9.563, "positions_angstrom": {"C": [[6.516, 0.72, 4.876], [0.539, 3.183, 9.477], [2.31, 6.443, 8.634], [2.324, 7.543, 2.606], [8.736, 1.112, 6.608], [8.473, 0.811, 3.443], [0.461, 6.056, 1.687], [2.454, 0.31, 6.005], [1.224, 4.51, 3.236], [7.64, 8.862, 1.712], [1.247, 4.242, 7.211], [2.589, 7.631, 6.507], [2.287, 6.839, 3.927], [2.019, 1.711, 3.388], [2.154, 5.162, 6.593], [1.473, 2.846, 1.12], [3.035, 2.236, 7.592], [4.486, 1.665, 4.002], [8.158, 4.57, 5.719], [5.371, 0.132, 5.747], [8.387, 0.149, 8.964], [2.411, 6.802, 1.427], [0.815, 2.023, 2.162], [2.638, 7.447, 0.137], [2.187, 0.24, 3.568], [1.751, 5.345, 9.253], [2.128, 1.455, 8.578], [0.353, 0.707, 1.364], [8.747, 8.038, 2.397], [2.73, 7.779, 5.03], [8.009, 3.141, 7.704], [9.396, 0.894, 9.471], [5.363, 2.625, 6.113], [2.234, 9.006, 2.457], [2.457, 8.948, 7.061], [2.682, 4.68, 5.265], [1.111, 4.297, 8.637], [7.334, 3.671, 4.926], [1.723, 5.477, 1.142], [9.059, 6.228, 3.994], [8.405, 5.815, 7.643], [0.12, 5.467, 2.897], [8.856, 5.754, 5.348], [7.784, 3.582, 3.479], [0.731, 3.133, 6.472], [2.432, 6.423, 7.22], [1.856, 0.164, 1.148], [9.417, 2.253, 7.296], [2.23, 8.871, 9.561], [2.394, 1.641, 0.539], [7.917, 8.267, 4.653], [7.946, 0.15, 7.545], [4.459, 1.475, 5.493], [0.578, 1.894, 8.625], [8.64, 7.502, 3.733], [8.97, 7.655, 0.12], [5.81, 3.882, 5.455], [7.807, 8.574, 0.217], [8.047, 4.462, 7.108], [2.417, 9.209, 4.805], [5.82, 1.244, 3.604], [8.912, 9.559, 2.263], [9.104, 6.463, 6.483], [3.455, 2.305, 3.28], [3.031, 1.652, 6.133], [2.286, 9.529, 8.342], [7.691, 0.016, 4.384], [2.069, 5.457, 4.111], [9.323, 7.21, 1.324], [2.012, 4.172, 1.884]], "H": [[7.376, 7.764, 5.439], [9.46, 7.452, 8.755], [3.427, 1.732, 0.781], [8.919, 5.771, 8.586], [0.042, 7.418, 6.511], [8.132, 8.704, 7.156], [2.623, 3.225, 7.54], [9.358, 0.562, 5.91]], "N": [[5.251, 8.36, 8.355], [7.219, 2.032, 1.046], [7.451, 4.621, 0.665], [5.335, 7.827, 3.334], [4.939, 0.198, 1.206], [5.22, 4.487, 8.161], [5.557, 6.442, 0.736], [7.058, 6.462, 7.781], [5.171, 6.376, 5.657], [5.509, 1.497, 8.529], [4.87, 3.368, 0.946], [4.599, 5.1, 3.056]], "Si": [[3.806, 3.766, 2.244], [4.188, 8.698, 0.064], [6.025, 5.343, 6.84], [7.705, 5.057, 2.363], [6.477, 7.386, 9.081], [9.529, 2.738, 3.614], [5.598, 1.749, 0.607], [7.254, 2.046, 2.743], [4.764, 2.833, 7.779], [8.149, 3.18, 0.015], [4.526, 4.998, 4.78], [5.92, 9.216, 2.51], [1.987, 2.854, 5.117], [5.976, 0.159, 7.541], [5.749, 4.738, 0.208], [4.748, 7.934, 5.024], [5.697, 6.328, 2.503], [7.251, 2.14, 6.057]]}}, "structure_relaxed_by_dft": {"cubic_cell_side_angstrom": 9.563, "positions_angstrom": {"C": [[6.489, 0.7, 4.884], [0.518, 3.215, 9.477], [2.366, 6.449, 8.628], [2.339, 7.558, 2.579], [8.694, 1.116, 6.626], [8.486, 0.846, 3.472], [0.48, 6.047, 1.711], [2.423, 0.31, 5.97], [1.288, 4.507, 3.232], [7.681, 8.882, 1.747], [1.183, 4.339, 7.21], [2.61, 7.648, 6.491], [2.323, 6.851, 3.904], [2.007, 1.705, 3.352], [2.123, 5.206, 6.586], [1.481, 2.863, 1.099], [2.931, 2.26, 7.531], [4.458, 1.658, 3.993], [8.601, 4.296, 5.804], [5.324, 0.123, 5.744], [8.39, 0.165, 8.974], [2.438, 6.813, 1.419], [0.859, 2.003, 2.145], [2.681, 7.492, 0.121], [2.206, 0.235, 3.53], [1.782, 5.361, 9.25], [2.063, 1.465, 8.537], [0.364, 0.718, 1.357], [8.805, 8.057, 2.449], [2.736, 7.78, 5.011], [7.95, 3.101, 7.748], [9.38, 0.937, 9.472], [5.355, 2.615, 6.077], [2.255, 9.019, 2.407], [2.443, 8.955, 7.028], [2.68, 4.719, 5.265], [1.093, 4.342, 8.627], [7.487, 3.587, 4.963], [1.749, 5.477, 1.139], [9.099, 6.207, 4.036], [8.419, 5.805, 7.677], [0.161, 5.457, 2.924], [8.983, 5.684, 5.38], [7.845, 3.567, 3.49], [0.394, 3.365, 6.353], [2.483, 6.434, 7.231], [1.839, 0.163, 1.104], [9.294, 2.32, 7.323], [2.113, 8.86, 9.496], [2.379, 1.633, 0.487], [7.947, 8.28, 4.681], [7.905, 0.17, 7.579], [4.397, 1.484, 5.473], [0.541, 1.95, 8.597], [8.7, 7.505, 3.793], [9.037, 7.688, 0.163], [5.929, 3.868, 5.417], [7.866, 8.597, 0.259], [7.947, 4.483, 7.127], [2.417, 9.204, 4.769], [5.794, 1.228, 3.606], [8.932, 0.007, 2.291], [9.087, 6.449, 6.492], [3.456, 2.259, 3.219], [2.946, 1.678, 6.083], [2.226, 9.521, 8.328], [7.688, 0.022, 4.415], [2.123, 5.482, 4.084], [9.392, 7.247, 1.37], [2.028, 4.169, 1.872]], "H": [[7.397, 7.761, 5.462], [9.487, 7.443, 8.784], [3.424, 1.708, 0.687], [8.967, 5.756, 8.606], [9.453, 7.473, 6.497], [8.056, 8.717, 7.188], [2.448, 3.208, 7.452], [9.391, 0.548, 6.011]], "N": [[5.296, 8.318, 8.357], [7.126, 2.024, 1.053], [7.368, 4.647, 0.704], [5.34, 7.816, 3.362], [4.954, 0.052, 1.191], [5.218, 4.494, 8.131], [5.503, 6.619, 0.753], [7.13, 6.499, 7.809], [5.26, 6.354, 5.658], [5.359, 1.492, 8.517], [4.826, 3.376, 0.905], [4.597, 5.098, 3.055]], "Si": [[3.812, 3.759, 2.224], [4.421, 8.222, 0.238], [6.191, 5.254, 6.825], [7.684, 5.039, 2.399], [6.605, 7.444, 9.043], [9.495, 2.573, 3.592], [5.507, 1.685, 0.589], [7.2, 2.069, 2.747], [4.687, 2.858, 7.727], [8.078, 3.174, 0.033], [4.606, 4.956, 4.81], [5.939, 9.204, 2.542], [1.86, 2.917, 5.065], [5.9, 0.169, 7.561], [5.694, 4.749, 0.173], [4.777, 7.909, 5.051], [5.698, 6.332, 2.548], [7.208, 2.101, 6.065]]}}, "notes_on_the_results": {"known_limit": "A later test found that the cells of amorphous C₆₅Si₁₇N₁₁H₇ at 2.891 g/cm³ (a packing of 96) have partly unmixed. On average, C is 86% of the atoms in a cell's richer half and 41% in the other, where a random mix would give about 73% and 57%. The means over the cells may therefore depend on their size, and needn't be a uniform film's. "}, "run_times": ["melt and quenches on learned NEPs in LAMMPS, and an anneal on PET-MAD-S 1.6, 6 runs (101 to 108 atoms): 5,092 to 5,454 s each on 4 vCPUs (AMD EPYC).", "r²SCAN+rVV10 relaxation in VASP, 6 runs (101 to 108 atoms): 222 to 753 s each on 16 vCPUs (AMD EPYC, Intel Xeon).", "r²SCAN response to a field in VASP (103 atoms): 1,079 s on 16 vCPUs (AMD EPYC).", "r²SCAN+rVV10 force constants in VASP (103 atoms): 549 s on 16 vCPUs (AMD EPYC).", "r²SCAN+rVV10 elastic constants in VASP, 6 runs (101 to 108 atoms): 360 to 681 s each on 16 vCPUs (AMD EPYC, Intel Xeon).", "HSE06 levels in VASP, 4 runs (101 to 108 atoms): 45 to 105 s each on 16 vCPUs (AMD EPYC, Intel Xeon).", "r²SCAN optical spectrum in VASP, 4 runs (101 to 108 atoms): 204 to 394 s each on 16 vCPUs (AMD EPYC, Intel Xeon).", "r²SCAN response to a field in VASP, with no result, 3 runs: 48 to 3,391 s each on 16 vCPUs (AMD EPYC)."]}